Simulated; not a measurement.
{"series": "Permittivity and gap: a (111) superlattice of rock-salt MgO and ZnO, stress-free", "what_changes": "the number of planes of each", "about": "These values are gathered from the members' own records, and the series may have further members that aren't given here. A pair of members is compared in the methods that have both. The methods disagree on it if two put it in opposite orders, each by more than any stated margin, and it's otherwise too close to tell if one is within that margin. Signs are counted likewise. A percentage is null where the mean size is within the margin. Agreement between methods doesn't show that they're right.", "quantities": [{"quantity": "1000 over the mean static permittivity", "methods_and_checks": [{"for": ["MgO alone"], "about": "DFT in VASP at 0 K, in small ordered cells, from structures that the learned potential PET-MAD proposed. Each functional has its own relaxations. Of the checks against measurements that bear on such cells, r²SCAN+rVV10 passed 2 and missed none, as the members' records say. Measured films of about Mg₁₃Be₃O₁₆ have a permittivity of 18 (Lee and others), nearly twice MgO's, which this method misses: r²SCAN+rVV10 gives about 9.6, against MgO's 9.5."}, {"for": ["3 and 1", "2 and 1", "1 and 1", "2 and 2"], "about": "DFT in VASP at 0 K, in small ordered cells, from structures that the learned potential PET-MAD proposed. Each functional has its own relaxations. Of the checks against measurements that bear on such cells, r²SCAN+rVV10 passed 2 and missed none, as the members' records say. None was of a superlattice. Measured films of about Mg₁₃Be₃O₁₆ have a permittivity of 18 (Lee and others), nearly twice MgO's, which this method misses: r²SCAN+rVV10 gives about 9.6, against MgO's 9.5."}], "members": [{"member": "MgO alone", "r²SCAN+rVV10": 105.7, "PBEsol": 99.1, "LDA": 106.3}, {"member": "3 and 1", "r²SCAN+rVV10": 83.5, "PBEsol": 76.4, "LDA": 82.3}, {"member": "2 and 1", "r²SCAN+rVV10": 77.5, "PBEsol": 70.5, "LDA": 76.0}, {"member": "1 and 1", "r²SCAN+rVV10": 67.6, "PBEsol": 60.7, "LDA": 65.5}, {"member": "2 and 2", "r²SCAN+rVV10": 67.5, "PBEsol": 60.2, "LDA": 65.0}], "agreement": {"margin": 0.8, "all methods": {"on_each_member's_sign": {"agree": 5, "disagree": 0}, "on_each_pair's_order": {"agree": 9, "disagree": 0, "too_close_to_tell": 1}}, "PBEsol against r²SCAN+rVV10": {"on_each_member's_sign": {"agree": 5, "disagree": 0}, "on_each_pair's_order": {"agree": 9, "disagree": 0, "too_close_to_tell": 1}, "mean_difference": -6.98, "mean_absolute_difference_as_percent_of_the_mean_size": 8.7, "mean_absolute_difference_in_changes_between_members_as_percent_of_their_mean_size": 1.7}, "LDA against r²SCAN+rVV10": {"on_each_member's_sign": {"agree": 5, "disagree": 0}, "on_each_pair's_order": {"agree": 9, "disagree": 0, "too_close_to_tell": 1}, "mean_difference": -1.34, "mean_absolute_difference_as_percent_of_the_mean_size": 2.0, "mean_absolute_difference_in_changes_between_members_as_percent_of_their_mean_size": 7.7}}}, {"quantity": "the gap, in eV", "methods_and_checks": [{"for": ["MgO alone"], "about": "DFT in VASP at 0 K, in small ordered cells, from structures that the learned potential PET-MAD proposed. Each functional has its own relaxations, but for the hybrids and any G₀W₀, which are on the r²SCAN+rVV10 structures. Of the checks against measurements that bear on such cells, HSE06 passed 1 and missed none, as the members' records say."}, {"for": ["3 and 1", "2 and 1", "1 and 1", "2 and 2"], "about": "DFT in VASP at 0 K, in small ordered cells, from structures that the learned potential PET-MAD proposed. Each functional has its own relaxations, but for the hybrids and any G₀W₀, which are on the r²SCAN+rVV10 structures. Of the checks against measurements that bear on such cells, HSE06 passed 1 and missed none, as the members' records say. None was of a superlattice."}], "members": [{"member": "MgO alone", "r²SCAN+rVV10": 5.75, "PBEsol": 4.65, "LDA": 5.04, "HSE06": 6.66, "dielectric-dependent hybrid": 8.11, "G₀W₀": 7.8}, {"member": "3 and 1", "r²SCAN+rVV10": 4.15, "PBEsol": 3.28, "LDA": 3.59, "HSE06": 5.29, "dielectric-dependent hybrid": 6.36}, {"member": "2 and 1", "r²SCAN+rVV10": 3.92, "PBEsol": 3.07, "LDA": 3.38, "HSE06": 5.05, "dielectric-dependent hybrid": 6.0}, {"member": "1 and 1", "r²SCAN+rVV10": 3.4, "PBEsol": 2.58, "LDA": 2.88, "HSE06": 4.54, "dielectric-dependent hybrid": 5.28, "G₀W₀": 4.94}, {"member": "2 and 2", "r²SCAN+rVV10": 2.99, "PBEsol": 2.23, "LDA": 2.5, "HSE06": 4.17, "dielectric-dependent hybrid": 4.86}], "agreement": {"margin": 0.02, "all methods": {"on_each_member's_sign": {"agree": 5, "disagree": 0}, "on_each_pair's_order": {"agree": 10, "disagree": 0}}, "PBEsol against r²SCAN+rVV10": {"on_each_member's_sign": {"agree": 5, "disagree": 0}, "on_each_pair's_order": {"agree": 10, "disagree": 0}, "mean_difference": -0.88, "mean_absolute_difference_as_percent_of_the_mean_size": 21.8, "mean_absolute_difference_in_changes_between_members_as_percent_of_their_mean_size": 11.6}, "LDA against r²SCAN+rVV10": {"on_each_member's_sign": {"agree": 5, "disagree": 0}, "on_each_pair's_order": {"agree": 10, "disagree": 0}, "mean_difference": -0.564, "mean_absolute_difference_as_percent_of_the_mean_size": 14.0, "mean_absolute_difference_in_changes_between_members_as_percent_of_their_mean_size": 7.7}, "HSE06 against r²SCAN+rVV10": {"on_each_member's_sign": {"agree": 5, "disagree": 0}, "on_each_pair's_order": {"agree": 10, "disagree": 0}, "mean_difference": 1.1, "mean_absolute_difference_as_percent_of_the_mean_size": 27.2, "mean_absolute_difference_in_changes_between_members_as_percent_of_their_mean_size": 8.8}, "dielectric-dependent hybrid against r²SCAN+rVV10": {"on_each_member's_sign": {"agree": 5, "disagree": 0}, "on_each_pair's_order": {"agree": 10, "disagree": 0}, "mean_difference": 2.08, "mean_absolute_difference_as_percent_of_the_mean_size": 51.5, "mean_absolute_difference_in_changes_between_members_as_percent_of_their_mean_size": 20.9}, "G₀W₀ against r²SCAN+rVV10": {"on_each_member's_sign": {"agree": 2, "disagree": 0}, "on_each_pair's_order": {"agree": 1, "disagree": 0}, "mean_difference": 1.8, "mean_absolute_difference_as_percent_of_the_mean_size": 39.2, "mean_absolute_difference_in_changes_between_members_as_percent_of_their_mean_size": 21.7}}}, {"quantity": "1000 over the static permittivity normal to the layers", "methods_and_checks": ["DFT in VASP at 0 K, in small ordered cells, from structures that the learned potential PET-MAD proposed. Each functional has its own relaxations. Of the checks against measurements that bear on such cells, r²SCAN+rVV10 passed 2 and missed none, as the members' records say. None was of a superlattice. Measured films of about Mg₁₃Be₃O₁₆ have a permittivity of 18 (Lee and others), nearly twice MgO's, which this method misses: r²SCAN+rVV10 gives about 9.6, against MgO's 9.5."], "members": [{"member": "3 and 1", "r²SCAN+rVV10": 90.1, "PBEsol": 83.3, "LDA": 89.7}, {"member": "2 and 1", "r²SCAN+rVV10": 84.5, "PBEsol": 78.0, "LDA": 84.0}, {"member": "1 and 1", "r²SCAN+rVV10": 74.7, "PBEsol": 68.2, "LDA": 73.4}, {"member": "2 and 2", "r²SCAN+rVV10": 74.4, "PBEsol": 68.0, "LDA": 73.4}], "agreement": {"margin": 0.7, "all methods": {"on_each_member's_sign": {"agree": 4, "disagree": 0}, "on_each_pair's_order": {"agree": 5, "disagree": 0, "too_close_to_tell": 1}}, "PBEsol against r²SCAN+rVV10": {"on_each_member's_sign": {"agree": 4, "disagree": 0}, "on_each_pair's_order": {"agree": 5, "disagree": 0, "too_close_to_tell": 1}, "mean_difference": -6.55, "mean_absolute_difference_as_percent_of_the_mean_size": 8.1, "mean_absolute_difference_in_changes_between_members_as_percent_of_their_mean_size": 2.1}, "LDA against r²SCAN+rVV10": {"on_each_member's_sign": {"agree": 4, "disagree": 0}, "on_each_pair's_order": {"agree": 5, "disagree": 0, "too_close_to_tell": 1}, "mean_difference": -0.8, "mean_absolute_difference_as_percent_of_the_mean_size": 1.0, "mean_absolute_difference_in_changes_between_members_as_percent_of_their_mean_size": 5.6}}}, {"quantity": "the permittivity between fields of ±1 MV/cm normal to the layers", "methods_and_checks": ["DFT in VASP at 0 K, in small ordered cells, from structures that the learned potential PET-MAD proposed. Each functional has its own relaxations. For such cells it has no check against measurements."], "members": [{"member": "3 and 1", "r²SCAN+rVV10": 11.1, "PBEsol": 12.0, "LDA": 11.2}, {"member": "2 and 1", "r²SCAN+rVV10": 11.8, "PBEsol": 12.9, "LDA": 11.9}, {"member": "1 and 1", "r²SCAN+rVV10": 13.3, "PBEsol": 14.6, "LDA": 13.6}, {"member": "2 and 2", "r²SCAN+rVV10": 13.3, "PBEsol": 14.7, "LDA": 13.6}], "agreement": {"margin": 0.4, "all methods": {"on_each_member's_sign": {"agree": 4, "disagree": 0}, "on_each_pair's_order": {"agree": 5, "disagree": 0, "too_close_to_tell": 1}}, "PBEsol against r²SCAN+rVV10": {"on_each_member's_sign": {"agree": 4, "disagree": 0}, "on_each_pair's_order": {"agree": 5, "disagree": 0, "too_close_to_tell": 1}, "mean_difference": 1.17, "mean_absolute_difference_as_percent_of_the_mean_size": 9.5, "mean_absolute_difference_in_changes_between_members_as_percent_of_their_mean_size": 21.0}, "LDA against r²SCAN+rVV10": {"on_each_member's_sign": {"agree": 4, "disagree": 0}, "on_each_pair's_order": {"agree": 5, "disagree": 0, "too_close_to_tell": 1}, "mean_difference": 0.2, "mean_absolute_difference_as_percent_of_the_mean_size": 1.6, "mean_absolute_difference_in_changes_between_members_as_percent_of_their_mean_size": 9.9}}}]}